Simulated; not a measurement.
{"formula": "Mo4O4(PO4)5", "space_group": "Cc", "property": "refractive index and optical absorption", "method": {"name": "r²SCAN+U by independent particles, moved to HSE06's gap, without excitons, local fields, phonons or spin–orbit coupling", "program": "dft", "known_error": "We have no test on magnets, and in our tests on 54 other crystals with direct gaps over 1.2 eV, it missed the refractive index measured below the gap by 3% on average."}, "notes": ["Those differ slightly, which adds to the error of any difference between the runs, and can by itself fail a check.", "In a magnet one shift for all transitions is crude, and those within an ion's own shell, which colour many such crystals, are missing.", "The onsets share the error of HSE06's gap. In our one test on a magnet of a 4d or 5d metal HSE06's gap was about 2 eV wider than the measured one, and in 44 magnetic insulators of 3d metals it missed by 0.7 eV on average.", "Coordinates of k are in the reciprocal axes of the conventional cell.", "The remaining notes are on the crystal's structure and ground state.", "The gap in r²SCAN+U may be too narrow, but a U on Mo or W can also open a gap in a crystal that is really a metal.", "r²SCAN+U can choose the wrong magnetic order, or give one to a crystal that really has none.", "A U can give moments to a compound with one d electron that really has none, as it does the metal SrVO₃, and VO₂, whose ions really pair."], "caution": "Some of these results are doubtful; see the notes after them.", "values": {"refractive_index_at_long_wavelengths": 1.98, "electronic_permittivity": 3.92, "refractive_index_at_589_nm": 2.07, "refractive_index_at_589_nm_by_polarisation": {"at 19° from a": 2.01, "along b": 2.07, "at 49° from c": 2.14}, "birefringence_at_long_wavelengths": 0.056, "birefringence_at_589_nm": 0.132, "abbe_number": null, "onset_of_direct_absorption_at_1_per_μm_eV": 1.44, "onset_above_band_gap_eV": 0.01, "onset_of_direct_absorption_at_10_per_μm_eV": 3.26, "direct_absorption_at_589_nm_per_μm": 0, "efficiency_of_an_ideal_solar_cell_0.5_μm_thick_by_direct_absorption_percent": 16.0}, "structure": {"cell": {"a": 17.475, "b": 8.352, "c": 15.016, "beta": 119.52}, "sites": [["Mo", "4a", 0, 0.1854, 0], ["Mo", "4a", 0.0597, 0.3045, 0.3285], ["Mo", "4a", 0.2611, 0.3054, 0.8045], ["Mo", "4a", 0.3165, 0.1917, 0.1299], ["P", "4a", 0.1456, 0.3251, 0.9171], ["P", "4a", 0.1588, 0.0988, 0.5653], ["P", "4a", 0.1723, 0.3287, 0.2149], ["P", "4a", 0.4054, 0.0081, 0.8544], ["P", "4a", 0.4128, 0.4883, 0.7745], ["O", "4a", -0.002, 0.0955, 0.2936], ["O", "4a", 0.0676, 0.249, 0.9158], ["O", "4a", 0.0786, 0.0061, 0.0462], ["O", "4a", 0.0906, 0.3107, 0.1066], ["O", "4a", 0.128, 0.4941, 0.3906], ["O", "4a", 0.1354, 0.1962, 0.4705], ["O", "4a", 0.1475, 0.2452, 0.2913], ["O", "4a", 0.1704, 0.2394, 0.8456], ["O", "4a", 0.1816, 0.4939, 0.7375], ["O", "4a", 0.1848, 0.196, 0.6598], ["O", "4a", 0.2265, 0.3253, 0.0281], ["O", "4a", 0.2346, 0.0169, 0.0819], ["O", "4a", 0.2515, 0.2501, 0.2206], ["O", "4a", 0.3232, 0.0872, 0.8413], ["O", "4a", 0.3283, 0.3861, 0.9177], ["O", "4a", 0.3392, 0.3683, 0.742], ["O", "4a", 0.3682, 0.1378, 0.0672], ["O", "4a", 0.39, 0.0755, 0.255], ["O", "4a", 0.3891, 0.3817, 0.1922], ["O", "4a", 0.4284, 0.4271, 0.3733], ["O", "4a", 0.4337, 0.1208, 0.4383], ["O", "4a", 0.4447, 0.3645, 0.5596], ["O", "4a", 0.4819, 0.1266, 0.8849], ["O", "4a", 0.4919, 0.1164, 0.7146]], "relaxed_in": "r²SCAN+U (U = 2.7 eV on Mo)", "starting_structure": "a calculated one from the Materials Project"}, "ground_state": {"method": "r²SCAN+U", "program": "dft", "energy_above_hull_meV_per_atom": 5, "magnetic_order": "ferromagnetic", "kind_of_order_is_decided_in_this_method": false}, "notes_on_the_results": {"notes": ["Every transition is moved up by 0.18 eV, which makes the least direct gap 1.43 eV, as in HSE06. That is also its band gap.", "The transition across r²SCAN+U's least direct gap, at the zone-boundary point k = (0.5, 0.5, 0), is weak: its Kane energy 2|p|²/m is 0.02 eV, as a mean over polarisations. The first transition at that point whose mean Kane energy is 1 eV or more lies 2.03 eV higher.", "Some polarisation reaches 1 per μm at 1.43 eV, but from 1.86 to 2.56 eV none does, and only at 2.66 eV do they all. The first polarisation lies at 4° from a and the last nearly perpendicular to the ab plane, 85° apart. In between, the strongest absorption falls back to 0.00 per μm, at 2.05 eV.", "Up to 8 eV, the mean ε₂, smoothed by 0.1 eV, has peaks of 0.54 at 1.5 eV, 3.3 at 3.6 eV and 3.3 at 4.8 eV.", "The mean index rises by 0.2462 from 656 to 486 nm, for an Abbe number of 4.4, which doesn't count, since the crystal absorbs at or near those wavelengths.", "Sunlight (AM1.5G) offers 31.7 mA/cm² above the band gap of 1.43 eV, of which a film 500 nm thick on a mirror, with no reflection at its front, absorbs 15.6. With only the radiative loss of a perfect absorber with that gap, a film's efficiency would be 16.0%.", "A weaker band lies below the main absorption, and the onset at 1 per μm may be either's.", "HSE06 can hold up moments and open a false gap in a compound of a 4d or 5d metal that is really a metal, as many ruthenates and molybdates are.", "The remaining notes are on the crystal's structure and ground state.", "The magnetic order is undecided, since the lowest states are too close to rank with confidence. The spins lie 8.2 Å or more apart and hardly couple, so they would be paramagnetic at all but the lowest temperatures."]}, "run_times": {"this_property": ["HSE06 single point with band energies (66 atoms, 4 k-points, bands at 4 k-points, spin-polarised): 2.3 min on 32 vCPUs (AMD EPYC).", "PBEsol+U single point, 2 runs (66 atoms, 3 k-points, spin-polarised): 22 to 30 s each on 4 vCPUs (Intel Xeon 6975P-C).", "PBEsol+U search for the lowest filling of the orbitals (66 atoms, 3 k-points, spin-polarised, light settings): 8.5 min on 4 vCPUs (Intel Xeon 6975P-C).", "HSE06 single point with band energies (66 atoms, 4 k-points, bands at 4 k-points, spin-polarised): 12 min on 32 vCPUs (AMD EPYC).", "r²SCAN+U single point with independent-particle optics (66 atoms, 48 k-points, 24-point k-mesh for the optics, 467 bands, k·p interpolation between the k-points, spin-polarised): 6.4 min on 16 vCPUs (AMD EPYC).", "r²SCAN+U single point with independent-particle optics (66 atoms, 48 k-points, 1 k-point for the optics, 124 empty bands, spin-polarised): 8.5 min on 16 vCPUs (AMD EPYC).", "Together these used 12 vCPU-hours."]}}